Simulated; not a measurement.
{"formula": "NH4Cl", "space_group": "P-43m", "property": "relaxed structure and ground state", "method": {"name": "SCAN", "program": "VASP 6.6.1", "in_general": "The crystal is relaxed with density functional theory in VASP, a plane-wave PAW code, using SCAN, a meta-GGA functional, with spin. DFT starts from a learned potential's guess (PET-MAD or PET-OMat) where that lies near the starting structure, and from the starting structure too where the guess goes far. A few collinear magnetic orders are tried wherever a moment survives, and the relaxation keeps the starting symmetry unless such an order lowers it. All this is at 0 K, for perfectly ordered crystals, without zero-point energy, spin–orbit coupling, a Hubbard U or long-range dispersion forces. VASP gives the energies, forces and stresses, and our own optimiser moves the atoms and the cell, with the stress corrected for the finite cutoff.", "caveats": ["At room temperature it is cubic, with its NH₄ ions in two orientations at random. This is the cubic form that it takes when cold, in which they all have the same."]}, "structure": {"cell": {"a": 3.811}, "sites": [["N", "1a", 0, 0, 0], ["H", "4e", 0.1564, 0.1564, 0.1564], ["Cl", "1b", 0.5, 0.5, 0.5]], "relaxed_in": "SCAN", "starting_structure": "a calculated one from the Materials Project", "before_relaxation": {"space_group": "P-43m", "cell": {"a": 3.809}, "sites": [["N", "1a", 0, 0, 0], ["H", "4e", 0.1567, 0.1567, 0.1567], ["Cl", "1b", 0.5, 0.5, 0.5]]}}, "values": {"volume_Å3_per_atom": 9.23, "density_g_per_cm3": 1.6, "formation_energy_eV_per_atom": -0.68, "band_gap_eV": 5.76, "least_direct_gap_eV": 5.76, "magnetic_order": "none"}, "notes_on_the_results": {"notes": ["Relaxed NH₄Cl: space group P-43m, 6 atoms in the primitive cell, 9.23 Å³ per atom, 1.60 g/cm³", "Neighbours: N has 4 H at 1.03 Å. H has 1 N at 1.03 Å, and faces 1 Cl at 2.27 Å (N–H···Cl 180°). Cl has 4 H at 2.27 Å.", "The strongest bonds, judged by their lengths, form separate NH₄ groups and single Cl atoms, and the shortest contact between those is H–Cl at 2.27 Å. Between atoms other than H it is N–Cl at 3.30 Å.", "Formation energy: −0.680 eV per atom, from N₂ molecules, H₂ molecules and Cl₂ molecules.", "Magnetism: no moments survive from a start with parallel spins.", "Band gap (SCAN): 5.76 eV, direct, at Γ."]}, "run_times": {"this_calculation": ["VASP, SCAN single point (6 atoms, 5×5×5 k-mesh, spin-polarised, light settings): 40 s on 4 vCPUs (AMD EPYC).", "The learned potential PET-OMat, finite-difference Hessian to precondition DFT's relaxation, 2 runs (6 atoms): 11 to 12 s each on 4 vCPUs (AMD EPYC).", "VASP, SCAN relaxation, 2 runs (6 atoms, 3 steps): 84 s (5×5×5 k-mesh) and 96 s (500 k-points) on 4 vCPUs (AMD EPYC).", "VASP, SCAN single point with band energies (6 atoms, 256 k-points, bands at 75 k-points): 2.1 min on 4 vCPUs (AMD EPYC).", "Together these used 25 vCPU-minutes."]}}